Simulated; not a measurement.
{"formula": "Li2AcRhH8", "space_group": "P-3m1", "property": "relaxed structure and formation energy", "method": {"name": "r²SCAN", "program": "dft", "known_error": "On compounds other than oxides and halides in our tests, it missed measured formation enthalpies by 0.06 eV per atom and volumes by 1.6% on average."}, "notes": ["A learned potential took the relaxation's first steps, and DFT finished it. No distortion of lower symmetry was looked for, except any that an order of spins or orbitals brings, so the crystal may be unstable against one.", "The values with spin–orbit coupling rest on a further run, with no atom moved. All the others leave it out.", "The hull is built from a list of measured and predicted phases of these elements, in the same method. Most of those were relaxed by a learned potential and then loosely by DFT, which in a few left the potential's cell as it was.", "In our tests the cohesive energies of 22 transition metals missed by 0.4 eV per atom on average, and a compound carries its elements' errors in proportion.", "The formation energy leaves out zero-point energy, which matters with so much hydrogen.", "A label such as H1 counts that element's sites, in the structure's order.", "The formation energy is relative to bcc Li, fcc Ac, fcc Rh and H₂ molecules.", "Our list of phases has no other structure of this formula, so none was compared.", "Actinium has no stable isotope, so this crystal is radioactive.", "The gap in r²SCAN is typically 20 to 30% too narrow, by our tests."], "structure": {"cell": {"a": 4.588, "c": 6.521}, "sites": [["Li", "2d", "1/3", "2/3", 0.3968], ["Ac", "1a", 0, 0, 0], ["Rh", "1b", 0, 0, 0.5], ["H", "2d", "1/3", "2/3", 0.0694], ["H", "6i", 0.167, 0.833, 0.6484]], "relaxed_in": "r²SCAN", "before_relaxation": {"source": "a calculated one from the Alexandria database", "space_group": "P-3m1", "cell": {"a": 4.557, "c": 6.485}, "sites": [["Li", "2d", "1/3", "2/3", 0.3922], ["Ac", "1a", 0, 0, 0], ["Rh", "1b", 0, 0, 0.5], ["H", "2d", "1/3", "2/3", 0.0689], ["H", "6i", 0.17, 0.83, 0.6507]]}}, "values": {"formation_energy_eV_per_atom": -0.54, "energy_above_hull_meV_per_atom": 0, "cohesive_energy_eV_per_atom": 3.11, "band_gap_eV": 2.36, "gap_is_direct": false, "least_direct_gap_eV": 2.73, "density_g_per_cm3": 4.91, "volume_Å3_per_atom": 9.91, "magnetic_order": "none", "formation_energy_with_spin_orbit_eV_per_atom": -0.539, "band_gap_with_spin_orbit_eV": 2.36, "least_direct_gap_with_spin_orbit_eV": 2.67, "dimensions_of_bonding": 3, "is_polar": false, "nearest_neighbours_Å": {"Rh–H": 1.64, "Li–H": 2.11, "Ac–H": 2.65}, "neighbours": {"Li": "10 H (3 at 2.11, 1 at 2.14 and 6 at 2.31 Å)", "Ac": "12 H (6 at 2.65 and 6 at 2.69 Å) [AcH₁₂ icosahedron]", "Rh": "6 H at 1.64 Å [RhH₆ octahedron]", "H1": "1 Li at 2.14 Å and 3 Ac at 2.69 Å", "H2": "1 Rh at 1.64 Å, 3 Li (1 at 2.11 and 2 at 2.31 Å) and 1 Ac at 2.65 Å"}, "shortest_distances_of_other_pairs_Å": {"Li–Rh": 2.73, "Li–Li": 2.97, "Ac–Rh": 3.26, "Li–Ac": 3.7}, "lowest_mixture_of_other_formulas": [{"formula": "Li3RhH6", "space_group": "Pnma", "share_of_atoms": 0.556, "formation_energy_eV_per_atom": -0.474, "structure_is_from": "the Materials Project"}, {"formula": "AcH3", "space_group": "Fm-3m", "share_of_atoms": 0.222, "formation_energy_eV_per_atom": -0.675, "structure_is_from": "the Materials Project"}, {"formula": "AcRhH6", "space_group": "R-3m", "share_of_atoms": 0.222, "formation_energy_eV_per_atom": -0.571, "structure_is_from": "Alexandria"}], "energy_above_that_mixture_meV_per_atom": 0}, "notes_on_the_results": {"notes": ["Through its 10 H, Li shares faces with 3 Li, 3 Ac and 3 Rh, and corners with 6 Li and 3 Ac. Through its 12 H, Ac shares faces with 6 Li and 2 Rh, edges with 6 Ac, and corners with 6 Li. Through its 6 H, Rh shares faces with 6 Li and 2 Ac.", "The relaxed crystal is itself among the listed phases, one from Alexandria.", "No moments survive from a start with parallel spins.", "The band gap is indirect, from Γ to M. The least direct gap lies at M."]}, "run_times": {"relaxation_and_ground_state": ["The learned potential PET-MAD, first guess at the structure, which DFT may not use (12 atoms): 10 s on 4 vCPUs (AMD EPYC).", "r²SCAN single point, 3 runs (12 atoms): from 4 s (75 k-points) to 15 s (100 k-points, spin-polarised) on 4 vCPUs, summing to 29 s.", "r²SCAN relaxation (12 atoms, 100 k-points, 7 steps): 24 s on 4 vCPUs (AMD EPYC).", "r²SCAN single point with band energies, 2 runs (12 atoms, 100 k-points): 7 s (bands at 27 k-points) and 9 s (bands at 74 k-points) on 4 vCPUs (AMD EPYC).", "r²SCAN+SOC single point with band energies (12 atoms, 75 k-points, bands at 10 k-points): 18 s on 4 vCPUs (AMD EPYC).", "Together these used 6.5 vCPU-minutes."]}}